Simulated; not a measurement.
{"material": "amorphous Si₀.₇Ti₀.₃O₂ on 4H-SiC", "family": "amorphous insulators on GaN and silicon carbide", "design": {"channel": "4H-SiC", "host": "Si", "guest": "Ti", "share": 0.3, "nitrogen": 0}, "what": "one cell of amorphous Si₀.₇Ti₀.₃O₂", "formula": "Ti11O74Si26", "method": "Quenched from the melt with the learned potential PET-MAD, which also gave the vibrations, and relaxed with its cell in r²SCAN (our DFT code). The gap with vibrations is from one snapshot, so its difference from the gap at rest is noisy. A gap is at Γ. It passes over one filled level for every 20 anions, and up to as many empty ones that are spread over fewer than ten atoms. The optical permittivity is from r²SCAN in VASP.", "check_against_measurements": {"summary": "Barriers for holes were compared with 18 photoemission values from three groups, mostly of simple oxides on GaN. A change of insulator within one group's values was 0.63 eV off, against 1.03 eV for predicting no change, but among the metal oxides alone it was hardly better than predicting no change. Barriers for electrons failed the same check (1.6 eV off, no better than no change), and oxynitrides, the interface's own dipole and the other properties are unchecked.", "properties": {"barrier for holes": {"bar": "missed, with an error in a change of 0.63 eV, where 0.5 was allowed and predicting no change gives 1.03", "least_change_taken_as_resolved": "0.65 eV"}}, "failed": {"barrier for electrons": "an error in a change of 1.63 eV, against a bar of 0.50 and 1.60 for predicting no change"}}, "known_limit": "Against 12 measured cases on GaN and SiC, ten of this method's conduction edges were within about 0.8 eV, as often high as low. MgO's was about 3 eV too low, and that of an oxide of Al and Ti 1.5 eV too high. So a change in the barrier for electrons between insulators was no better than predicting none.", "caveats": ["By our own rule, a cell is partly crystallised if its cations' strongest Bragg peak is over half a perfect crystal's. Glassy ones have 0.15 to 0.4 of it, and some lie between.", "The hybrid's gaps of these glasses can miss those of real films by about 2 eV either way. Silica's is 9.9 eV against a measured 8.9 (Afanas'ev and Stesmans, 2000), and MgO's barriers on GaN are 2.3 eV for holes and 0.1 for electrons, against a measured 1.2 and 2.8 (Supardan and colleagues, 2019)."], "quench_ps": 13.8, "partly_crystallised": false, "density_g_cm3": 2.358, "optical_permittivity_zz": 2.469, "gap_ev": {"r2scan": 3.927, "hse06": 5.215, "dielectric_dependent_pbe0": 7.59, "dielectric_dependent_pbe0_with_vibrations": 7.359}, "cations": {"Si": {"anions_around": 4.0, "median_bond_angstrom": 1.618}, "Ti": {"anions_around": 4.818, "median_bond_angstrom": 1.837}}, "largest_force_left_ev_angstrom": 0.052, "structure_from_learned_potential": {"lattice_angstrom": [[11.97, 0.0, 0.0], [0.0, 11.97, 0.0], [0.0, 0.0, 11.97]], "sites_fractional": [["O", 0.3045, 0.384, 0.6903], ["O", 0.8638, 0.8573, 0.9818], ["O", 0.2221, 0.8339, 0.9447], ["Si", 0.3133, 0.2107, 0.291], ["O", 0.6068, 0.5568, 0.1817], ["Ti", 0.4389, 0.0512, 0.7529], ["Si", 0.6604, 0.0518, 0.7767], ["O", 0.8347, 0.5241, 0.2079], ["O", 0.0651, 0.1163, 0.4051], ["O", 0.2346, 0.2223, 0.5909], ["O", 0.8432, 0.6145, 0.6125], ["O", 0.6476, 0.5512, 0.5557], ["O", 0.0548, 0.3697, 0.5823], ["O", 0.1599, 0.7579, 0.3325], ["O", 0.3403, 0.1569, 0.4141], ["Ti", 0.7354, 0.4359, 0.1317], ["Si", 0.8077, 0.1103, 0.599], ["Ti", 0.1361, 0.6762, 0.7098], ["O", 0.9584, 0.7004, 0.268], ["Ti", 0.3428, 0.5312, 0.7323], ["O", 0.7013, 0.7048, 0.9634], ["Si", 0.3171, 0.9843, 0.2451], ["Si", 0.8502, 0.9851, 0.938], ["Si", 0.8331, 0.7382, 0.9286], ["O", 0.5847, 0.8624, 0.4354], ["O", 0.1784, 0.8634, 0.7265], ["O", 0.2352, 0.7817, 0.5452], ["O", 0.819, 0.3142, 0.0998], ["Si", 0.2946, 0.5023, 0.3465], ["O", 0.9733, 0.4411, 0.9033], ["O", 0.7398, 0.0185, 0.5297], ["O", 0.0883, 0.9371, 0.5209], ["Si", 0.4308, 0.497, 0.9862], ["O", 0.9898, 0.164, 0.2114], ["O", 0.9566, 0.0219, 0.863], ["O", 0.0205, 0.2467, 0.0007], ["Ti", 0.9281, 0.3374, 0.4973], ["O", 0.2656, 0.6025, 0.432], ["Si", 0.0222, 0.316, 0.8853], ["O", 0.0784, 0.6225, 0.8379], ["O", 0.0111, 0.7362, 0.6495], ["Si", 0.8344, 0.6458, 0.2682], ["O", 0.6021, 0.7511, 0.6366], ["O", 0.1954, 0.5505, 0.645], ["O", 0.927, 0.0695, 0.6525], ["Ti", 0.6191, 0.6936, 0.1383], ["Si", 0.4919, 0.8437, 0.3403], ["Si", 0.0931, 0.9858, 0.3939], ["Si", 0.6403, 0.5867, 0.9172], ["O", 0.8073, 0.8296, 0.5975], ["O", 0.0957, 0.5536, 0.0522], ["O", 0.1507, 0.3247, 0.8435], ["Ti", 0.6636, 0.8841, 0.5685], ["O", 0.4071, 0.299, 0.2588], ["Si", 0.0605, 0.216, 0.3123], ["Si", 0.051, 0.7968, 0.2606], ["O", 0.8434, 0.7395, 0.7952], ["O", 0.2877, 0.6953, 0.784], ["O", 0.3823, 0.7765, 0.384], ["O", 0.3813, 0.9104, 0.8004], ["O", 0.7035, 0.4873, 0.9811], ["O", 0.5175, 0.6089, 0.9823], ["O", 0.6317, 0.5828, 0.7833], ["O", 0.5948, 0.967, 0.6906], ["Si", 0.0158, 0.5629, 0.9434], ["Si", 0.2782, 0.8292, 0.8211], ["O", 0.2601, 0.4002, 0.4317], ["O", 0.8295, 0.4464, 0.4807], ["O", 0.4388, 0.9608, 0.2976], ["O", 0.5517, 0.104, 0.8386], ["O", 0.8404, 0.2208, 0.5291], ["Ti", 0.5037, 0.4094, 0.2168], ["O", 0.0088, 0.9133, 0.3167], ["Si", 0.2611, 0.7346, 0.419], ["Ti", 0.2285, 0.2261, 0.7566], ["O", 0.2843, 0.0029, 0.5797], ["O", 0.4221, 0.5094, 0.3062], ["O", 0.9488, 0.24, 0.7983], ["O", 0.2938, 0.9054, 0.1388], ["O", 0.3347, 0.1448, 0.8175], ["O", 0.8413, 0.0707, 0.0407], ["O", 0.4892, 0.4044, 0.0626], ["Ti", 0.9104, 0.1972, 0.0894], ["O", 0.4123, 0.4773, 0.8546], ["O", 0.7376, 0.9841, 0.8634], ["Si", 0.9866, 0.1113, 0.7655], ["O", 0.9924, 0.3202, 0.3633], ["Si", 0.3266, 0.1305, 0.5442], ["O", 0.0887, 0.8221, 0.1315], ["O", 0.9114, 0.6408, 0.9788], ["O", 0.3068, 0.5079, 0.0345], ["O", 0.4562, 0.5789, 0.6513], ["O", 0.121, 0.1172, 0.7531], ["Si", 0.2156, 0.5658, 0.1129], ["Si", 0.1951, 0.9031, 0.5944], ["Ti", 0.2023, 0.3941, 0.5712], ["Si", 0.7738, 0.5651, 0.5081], ["O", 0.4389, 0.1318, 0.6184], ["Si", 0.875, 0.7353, 0.663], ["O", 0.644, 0.3596, 0.2312], ["O", 0.7849, 0.6396, 0.395], ["O", 0.3187, 0.1103, 0.2007], ["O", 0.2129, 0.5118, 0.2367], ["O", 0.2182, 0.9719, 0.3395], ["O", 0.2591, 0.6937, 0.1146], ["Si", 0.2145, 0.8158, 0.0792], ["O", 0.7321, 0.1435, 0.709], ["O", 0.5349, 0.7789, 0.2277], ["Si", 0.5873, 0.6207, 0.6566], ["O", 0.755, 0.7275, 0.1935], ["O", 0.1855, 0.2549, 0.2813]]}, "structure_after_r2scan": {"lattice_angstrom": [[12.085, -0.299, -0.04], [-0.299, 12.171, 0.146], [-0.04, 0.146, 11.696]], "sites_fractional": [["O", 0.3017, 0.3879, 0.7007], ["O", 0.8737, 0.8546, 0.9833], ["O", 0.2214, 0.8223, 0.9445], ["Si", 0.3098, 0.2139, 0.2934], ["O", 0.5997, 0.5651, 0.1899], ["Ti", 0.4249, 0.065, 0.7739], ["Si", 0.6655, 0.0263, 0.7685], ["O", 0.8286, 0.5269, 0.206], ["O", 0.0669, 0.1096, 0.4081], ["O", 0.2333, 0.226, 0.6038], ["O", 0.8367, 0.6075, 0.6191], ["O", 0.6481, 0.5269, 0.5568], ["O", 0.0526, 0.3663, 0.5959], ["O", 0.1535, 0.7647, 0.3335], ["O", 0.3327, 0.1624, 0.4215], ["Ti", 0.7319, 0.4317, 0.1335], ["Si", 0.8187, 0.1021, 0.5927], ["Ti", 0.1395, 0.6711, 0.7001], ["O", 0.9534, 0.7003, 0.2721], ["Ti", 0.3451, 0.5367, 0.7303], ["O", 0.7145, 0.7015, 0.955], ["Si", 0.3172, 0.9912, 0.2428], ["Si", 0.8487, 0.9801, 0.9422], ["Si", 0.8455, 0.7386, 0.9239], ["O", 0.5872, 0.8637, 0.4224], ["O", 0.1736, 0.8529, 0.7256], ["O", 0.2386, 0.7845, 0.5425], ["O", 0.8067, 0.3095, 0.1057], ["Si", 0.2939, 0.5064, 0.3499], ["O", 0.9745, 0.4416, 0.904], ["O", 0.7594, 0.0095, 0.5166], ["O", 0.0829, 0.9233, 0.5159], ["Si", 0.4287, 0.5151, 0.9868], ["O", 0.9752, 0.165, 0.2209], ["O", 0.9509, 0.0281, 0.8649], ["O", 0.0063, 0.2499, 0.0088], ["Ti", 0.9306, 0.337, 0.501], ["O", 0.2556, 0.6067, 0.4255], ["Si", 0.0205, 0.3193, 0.8904], ["O", 0.0831, 0.6212, 0.8333], ["O", 0.0171, 0.7199, 0.6314], ["Si", 0.8287, 0.6452, 0.2677], ["O", 0.6201, 0.7327, 0.6126], ["O", 0.1996, 0.5478, 0.6422], ["O", 0.9415, 0.0784, 0.647], ["Ti", 0.6174, 0.6969, 0.1366], ["Si", 0.4905, 0.847, 0.3292], ["Si", 0.0924, 0.9828, 0.3898], ["Si", 0.6445, 0.588, 0.9154], ["O", 0.824, 0.8211, 0.5783], ["O", 0.0971, 0.5577, 0.054], ["O", 0.1514, 0.3295, 0.8586], ["Ti", 0.6795, 0.8728, 0.5529], ["O", 0.3997, 0.3107, 0.2687], ["Si", 0.0589, 0.2122, 0.3167], ["Si", 0.0459, 0.7979, 0.2583], ["O", 0.8623, 0.7468, 0.7881], ["O", 0.294, 0.6976, 0.7777], ["O", 0.3795, 0.7778, 0.3741], ["O", 0.372, 0.9187, 0.8018], ["O", 0.6941, 0.4857, 0.9839], ["O", 0.5266, 0.6189, 0.9826], ["O", 0.6315, 0.5799, 0.7799], ["O", 0.6167, 0.9386, 0.6781], ["Si", 0.0178, 0.5635, 0.9424], ["Si", 0.2763, 0.8247, 0.8193], ["O", 0.2549, 0.4043, 0.4366], ["O", 0.8376, 0.4451, 0.481], ["O", 0.4379, 0.9631, 0.2912], ["O", 0.5613, 0.0815, 0.8297], ["O", 0.8402, 0.2192, 0.5252], ["Ti", 0.4978, 0.4231, 0.2281], ["O", 0.0083, 0.9146, 0.3064], ["Si", 0.2583, 0.7372, 0.4134], ["Ti", 0.2317, 0.2365, 0.775], ["O", 0.2676, 0.0082, 0.5842], ["O", 0.4237, 0.518, 0.322], ["O", 0.9536, 0.2436, 0.7963], ["O", 0.286, 0.9174, 0.1333], ["O", 0.3401, 0.1625, 0.8434], ["O", 0.8345, 0.0639, 0.045], ["O", 0.4672, 0.4219, 0.0736], ["Ti", 0.8949, 0.195, 0.0965], ["O", 0.4193, 0.487, 0.8538], ["O", 0.7354, 0.967, 0.8686], ["Si", 0.9905, 0.1182, 0.7683], ["O", 0.0045, 0.3171, 0.3711], ["Si", 0.3153, 0.1343, 0.554], ["O", 0.0841, 0.8198, 0.1257], ["O", 0.9176, 0.6399, 0.9747], ["O", 0.3061, 0.5453, 0.0182], ["O", 0.4573, 0.5772, 0.641], ["O", 0.1251, 0.1254, 0.7714], ["Si", 0.2176, 0.5755, 0.1124], ["Si", 0.1897, 0.8978, 0.5911], ["Ti", 0.1988, 0.3929, 0.5786], ["Si", 0.7733, 0.5535, 0.5105], ["O", 0.4276, 0.1317, 0.6313], ["Si", 0.8829, 0.7295, 0.6523], ["O", 0.6341, 0.3669, 0.2348], ["O", 0.7787, 0.6318, 0.3962], ["O", 0.3251, 0.118, 0.2021], ["O", 0.223, 0.5047, 0.2301], ["O", 0.2184, 0.9763, 0.3389], ["O", 0.2542, 0.7029, 0.1341], ["Si", 0.2112, 0.8176, 0.0825], ["O", 0.7421, 0.1215, 0.7051], ["O", 0.5317, 0.7863, 0.2143], ["Si", 0.5921, 0.6083, 0.6469], ["O", 0.7547, 0.7291, 0.1926], ["O", 0.1827, 0.2483, 0.2761]]}, "run_times": ["r²SCAN and HSE06 on the channel's crystal in our DFT code (8 atoms): 8 s on 16 vCPUs (Intel Xeon).", "melt, quench and vibrations of the glass with PET-MAD, 6 runs (111 atoms): 951 to 2,157 s each on 4 vCPUs (AMD EPYC, Intel Xeon).", "r²SCAN relaxation of the glass in our DFT code, 6 runs (111 atoms): 108 to 285 s each on 16 vCPUs (AMD EPYC).", "levels of the glass in our DFT code, once with HSE06 and twice with dielectric-dependent PBE0, 6 runs (111 atoms): 272 to 908 s each on 16 vCPUs (AMD EPYC, Intel Xeon).", "melt and quench of the insulator on the channel with PET-MAD, 10 runs (282 atoms): 1,135 to 5,177 s each on 16 vCPUs (AMD EPYC).", "r²SCAN relaxation of the stack in our DFT code, 10 runs (378 atoms): 194 to 346 s each on 16 vCPUs (AMD EPYC, Intel Xeon)."]}